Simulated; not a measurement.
{"formula": "MnCoCuGa", "space_group": "F-43m", "property": "relaxed structure and formation energy", "method": {"name": "r²SCAN", "program": "dft", "known_error": "On magnetic metals in our tests, it missed measured formation enthalpies by 0.08 eV per atom and volumes by 2% on average. Its competing phases and elements may have used any of our builds. Put on one zero, their energies agreed within 0.13 meV per atom in nine of ten, but about one magnetic run in fifty ended in another state."}, "notes": ["A learned potential took the relaxation's first steps, and DFT finished it. No distortion of lower symmetry was looked for, except any that an order of spins or orbitals brings, so the crystal may be unstable against one.", "The hull is built from a list of measured and predicted phases of these elements, in the same method. Most of those were relaxed by a learned potential and then loosely by DFT, which in a few left the potential's cell as it was.", "In our tests the cohesive energies of 22 transition metals missed by 0.4 eV per atom on average, and a compound carries its elements' errors in proportion.", "The states at the Fermi level are averaged over about 0.1 eV.", "Our list of phases has no other structure of this formula, so none was compared.", "r²SCAN puts the magnetic metals Cr, Fe and Co too low in energy beside many of their compounds, so one that has been made can seem unstable, most of all where that element is among its competing phases. In our tests, the formation energies of CoSb, Co₂P, Zr₂Co, HfCo₂, FeGe, FeSi and Cr₃Si lay about 0.1 to 0.2 eV per atom above measured ones, but those of Pt's alloys with Cr or Fe (CrPt₃, FePt, FePt₃ and Fe₃Pt) lay about as far below.", "r²SCAN can give a metal moments that are too large, or that the real one lacks, and can choose the wrong order."], "values": {"formation_energy_eV_per_atom": -0.167, "energy_above_hull_meV_per_atom": 34, "cohesive_energy_eV_per_atom": 3.84, "band_gap_eV": 0.0, "states_at_fermi_level_per_eV_per_atom": 0.39, "unenhanced_sommerfeld_coefficient_mJ_per_K2_per_mol_of_atoms": 0.92, "density_g_per_cm3": 8.17, "volume_Å3_per_atom": 12.56, "magnetic_order": "ferromagnetic", "kind_of_order_is_decided_in_this_method": true, "net_moment_μB_per_formula_unit": 5.36, "dimensions_of_bonding": 3, "is_polar": false, "nearest_neighbours_Å": {"Co–Ga": 2.54, "Mn–Co": 2.54, "Mn–Cu": 2.54}, "neighbours": {"Mn": "4 Co at 2.54 Å, 4 Cu at 2.54 Å and 6 Ga at 2.93 Å", "Co": "4 Mn at 2.54 Å, 4 Ga at 2.54 Å and 6 Cu at 2.93 Å", "Cu": "4 Mn at 2.54 Å, 4 Ga at 2.54 Å and 6 Co at 2.93 Å", "Ga": "4 Co at 2.54 Å, 4 Cu at 2.54 Å and 6 Mn at 2.93 Å"}, "lowest_mixture_of_other_formulas": [{"formula": "Mn2CoGa", "space_group": "Cmcm", "share_of_atoms": 0.389, "formation_energy_eV_per_atom": -0.277, "structure_is_from": "our own calculations"}, {"formula": "Cu3Ga", "space_group": "P6_3/mmc", "share_of_atoms": 0.333, "formation_energy_eV_per_atom": -0.105, "structure_is_from": "the Materials Project"}, {"formula": "Mn4Co11Ga5", "space_group": "R-3m", "share_of_atoms": 0.278, "formation_energy_eV_per_atom": -0.213, "structure_is_by_analogy": true}], "energy_above_that_mixture_meV_per_atom": 34}, "structure": {"cell": {"a": 5.857}, "sites": [["Mn", "4a", 0, 0, 0], ["Co", "4c", 0.25, 0.25, 0.25], ["Cu", "4d", 0.75, 0.75, 0.75], ["Ga", "4b", 0.5, 0.5, 0.5]], "relaxed_in": "r²SCAN", "before_relaxation": {"source": "a calculated one from the Open Quantum Materials Database", "space_group": "F-43m", "cell": {"a": 5.826}, "sites": [["Mn", "4a", 0, 0, 0], ["Co", "4c", 0.25, 0.25, 0.25], ["Cu", "4d", 0.75, 0.75, 0.75], ["Ga", "4b", 0.5, 0.5, 0.5]]}}, "notes_on_the_results": {"notes": ["The formation energy is relative to antiferromagnetic δ-Mn (lower in r²SCAN than its usual form), ferromagnetic fcc Co (lower in r²SCAN than its usual form), fcc Cu and α-Ga."]}, "run_times": {"relaxation_and_ground_state": ["The learned potential PET-OMat, first guess at the structure, which DFT may not use (4 atoms): 10 s on 4 vCPUs (AMD EPYC).", "r²SCAN single point, 11 runs (spin-polarised): from 6 s (4 atoms, 6×6×6 k-mesh) to 45 s (16 atoms, 216 k-points, light settings) on 4 vCPUs (AMD EPYC), summing to 3.7 min.", "r²SCAN single point (16 atoms, 216 k-points, spin-polarised, light settings): 17 s on 16 vCPUs (AMD EPYC).", "r²SCAN relaxation (4 atoms, 9×9×9 k-mesh, spin-polarised, 5 steps): 11 s on 4 vCPUs (AMD EPYC).", "r²SCAN relaxation, 3 runs (spin-polarised): from 11 s (8 atoms, 392 k-points, 5 steps) to 41 s (16 atoms, 210 k-points, 6 steps) on 16 vCPUs (AMD EPYC), summing to 64 s.", "r²SCAN single point with band energies (4 atoms, 16×16×16 k-mesh, bands at 145 k-points, spin-polarised): 25 s on 4 vCPUs (AMD EPYC).", "Together these used 40 vCPU-minutes."]}}